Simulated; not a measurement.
{"film": "amorphous In–Ga–Zn oxide (In:Ga:Zn = 1:4:1)", "defect": "two H in an oxygen vacancy", "method": "Plane-wave PAW DFT in VASP 6.6.1, with the potentials In_d, Ga_d_GW, Zn, O and H, at 450 eV, in a periodic amorphous cell of about 72 metal atoms, made self-consistent at the one k-point (¼, ¼, ¼). Each run begins with a rough one in PBEsol, which in a charged cell gives a BRMIX warning, as it starts from neutral atoms. Every run is a single point at a structure that r²SCAN relaxed in our DFT code, in a cell that a learned potential had quenched. A defect's structure is a minimum from a search about one site. It needn't be the lowest there, nor its charge the stable one. The cell has one defect for about 100 O, and a uniform background cancels any charge. Its O are matched to the perfect film's by the least movement, which also names any vacant site, and a distance from the defect is from the nearest of that site and its H. r²SCAN and LAK are meta-GGAs, and HSE06 is a screened hybrid. A quadrupole coupling, as NMR sees it, is C_Q = eQV_zz/h, where V_zz is the largest principal value in size of the electric field gradient at the nucleus, with the atoms at rest and no spin. η is that tensor's asymmetry, from 0 to 1, and near 1 the sign of C_Q means little. Q is 2.85783 for ²H, −25.58 for ¹⁷O, 772 for ¹¹⁵In, 107 for ⁷¹Ga and 122 for ⁶⁷Zn, in mb (Pyykkö, Mol. Phys. 116, 1328, 2018), the last good to 8%. The cores are frozen, so their polarisation is left out. The atoms described are any H, any hydroxyl's O, the nearest metal to any H on metal and, where electrons are trapped, the nearby metal or pair of metals whose spheres gain most s electrons in r²SCAN. Beside an H, those must also match the metals that hold the electrons in our DFT code. If that leaves no O or no metal, the most changed one is added, which is that within 4 Å whose 1s level the defect moves most, up or down. In, Ga and Zn count as bonded to O within 2.65, 2.35 and 2.5 Å, and to H within 2.45, 2.2 and 2.25, and H to O within 1.3.", "film's_making": "The film is modelled by 8 cubic, periodic and stoichiometric cells of 174 atoms, with no surface and no hydrogen of their own. A learned potential cooled each from a melt, at 10 K/ps from 1,900 to 700 K, at no pressure. r²SCAN relaxed the cells to zero pressure, though a cube keeps a shear stress of about 1 GPa, and aged them: it put a vacancy (neutral, and +2) or a proton at each O, or a hydride beside each metal atom, relaxed, undid that and relaxed again, and kept any form that was over 0.04 eV lower with no O–O or metal–metal bond. A wider search can still find lower ones. A sputtered or ALD film isn't made so, and its structure may differ.", "known_errors": "Against PySCF's r²SCAN with all electrons in 11 small molecules, the gradients at In, Ga and Zn were on average 10 to 12% too small with the usual potentials, and 2 to 4% with semicore ones, which free the next s and p shells. With either they were about 4% too small at O, and 3% too large at H. In four cells of amorphous InGaZnO₄, semicore potentials raised In's by 10%, Ga's by 9% and Zn's by 4%. No value here is corrected for that. In five defects' cells with the usual potentials, a cutoff of 600 eV or four k-points moved an element's in r²SCAN by under 1% on average. No larger cell was tried, and no second code has repeated a film.", "lab_check": "Against seven measured couplings of Zn, Ga and O in crystalline oxides and hydroxides, r²SCAN's median miss was 20%, which misses our bar of 15%, LAK's 20% and HSE06's 18%. r²SCAN's were 20 to 26% too small at three Ga, 43% at the one Zn, and up to 17% too large at three O. With semicore potentials, which we tried afterwards, its median miss was 18%. We found none at In or H, or in a film.", "series": "Quadrupole couplings: pairs of H in oxygen vacancies in amorphous In–Ga–Zn oxide (In:Ga:Zn = 1:4:1)", "cell": {"name": "cell 2, site 164", "atoms_with_no_defect": "In12 Ga48 Zn12 O102", "side_Å": 12.82, "film's_density_g/cm³": 5.53}, "charge": "+2", "hydrogen_is": "one H on metal and a hydroxyl", "metals_about_the_vacant_site_in_the_perfect_film": "Ga3", "atoms_within_4_Å_of_the_defect_or_described_below,_by_their_numbers_in_this_cell,_xyz_in_Å": "the vacant site: -0.21 -0.03 0.70; H 173: 0.00 0.00 0.00; H 174: -0.08 -0.47 3.39; O 154: 0.74 -0.98 3.61; Ga 13: -0.31 -1.49 -0.34; O 79: -0.75 0.99 2.82; Ga 26: 0.94 1.38 2.22; Ga 33: 1.67 -1.66 1.97; Ga 12: 1.75 0.18 5.05; Zn 71: 0.53 1.17 -2.28; O 169: 2.27 0.12 1.59; O 137: 0.26 -2.60 1.14; O 92: 0.06 0.60 5.80; In 1: 0.15 -2.45 5.20; O 167: -1.39 1.30 -2.00; Ga 52: -2.54 0.48 2.41; O 96: -1.35 -2.95 3.88; O 155: 2.17 -0.01 -1.82; O 144: -2.01 -1.94 -0.83; O 84: 0.75 -2.45 -1.53; Ga 57: -2.25 1.98 -0.55; O 124: 2.04 1.77 3.73; In 4: -1.31 1.91 4.97; O 88: -2.76 -1.36 1.95; O 103: -3.16 1.06 0.74; O 83: -2.87 0.63 4.39; Ga 34: 3.17 -0.12 -0.20; O 80: 1.39 2.71 1.12; O 106: -1.27 3.10 0.52; O 109: 1.68 -1.40 6.18; O 105: 2.76 -2.05 0.41; O 147: -1.35 -1.69 -6.35; O 143: 2.53 -2.88 3.10; O 86: 3.43 -0.43 4.24; O 141: 1.20 3.09 -1.82; Ga 56: -3.49 -1.92 0.29; Zn 60: 0.37 3.80 -0.14; In 10: -0.89 -4.08 2.25; In 5: -3.41 -2.62 3.52", "nuclei": [{"nucleus": "²H of atom 173", "is": "an H on metal", "neighbours_(and_how_many_O_each_metal_has)": "Ga at 1.56 Å (3 O); nearest O at 2.76 and 2.77 Å", "C_Q_MHz": {"r²SCAN": 0.076, "LAK": 0.079, "HSE06": 0.077}, "η": {"r²SCAN": 0.05, "LAK": 0.06, "HSE06": 0.06}}, {"nucleus": "²H of atom 174", "is": "a hydroxyl's H", "neighbours_(and_how_many_O_each_metal_has)": "nearest O at 0.991 and 1.71 Å; its O has Ga at 2.01 Å (5 O), Ga at 2.11 Å (6 O), In at 2.25 Å (5 O)", "C_Q_MHz": {"r²SCAN": 0.214, "LAK": 0.212, "HSE06": 0.215}, "η": {"r²SCAN": 0.05, "LAK": 0.05, "HSE06": 0.05}}, {"nucleus": "¹⁷O of atom 154", "is": "a hydroxyl's O", "neighbours_(and_how_many_O_each_metal_has)": "Ga at 2.01 Å (5 O), Ga at 2.11 Å (6 O), In at 2.25 Å (5 O); H at 0.991 Å", "from_the_defect_Å": 0.99, "in_the_perfect_film": "Ga at 1.89 Å (5 O), Ga at 2.01 Å (6 O), In at 2.22 Å (5 O)", "moved_from_there_Å": 0.19, "in_the_perfect_film_in_r²SCAN": {"C_Q_MHz": 4.91, "η": 0.55}, "C_Q_MHz": {"r²SCAN": -3.94, "LAK": -4.27, "HSE06": -3.93}, "η": {"r²SCAN": 0.65, "LAK": 0.58, "HSE06": 0.66}}, {"nucleus": "⁷¹Ga of atom 13", "is": "the nearest metal to an H on metal", "neighbours": "O at 1.82, 1.87 and 1.94 Å; H at 1.56 Å; nearest metal Zn at 3.02 Å", "from_the_defect_Å": 1.56, "in_the_perfect_film": "O at 1.82, 1.83, 1.84 and 1.94 Å; nearest metal Ga at 2.96 Å", "moved_from_there_Å": 0.14, "in_the_perfect_film_in_r²SCAN": {"C_Q_MHz": 24.0, "η": 0.42}, "C_Q_MHz": {"r²SCAN": -25.6, "LAK": -25.5, "HSE06": -26.4}, "η": {"r²SCAN": 0.96, "LAK": 0.97, "HSE06": 0.97}}], "other_atoms_within_4_Å": {"columns": "the atom (and its neighbours), its distance from the defect in Å, C_Q in MHz in the perfect film in r²SCAN, the same here in r²SCAN, LAK and HSE06, and η here in r²SCAN", "rows": ["O 79 (InGa2) 1.71 6.25 -5.62 -5.33 -5.81 0.65", "Ga 26 (4 O, was 5 O) 2.37 -19.9 -22.0 -22.1 -23.0 0.77", "Ga 33 (5 O) 2.55 -17.8 -5.3 -5.5 -5.6 0.88", "Ga 12 (6 O) 2.56 -6.4 -11.6 -11.9 -12.1 0.68", "Zn 71 (4 O) 2.61 17.9 16.4 16.7 16.7 0.90", "O 169 (Ga3, was Ga4) 2.64 2.43 -2.56 -2.48 -2.60 0.82", "O 137 (InGa2, was InGa3) 2.64 1.52 3.52 3.29 3.69 0.20", "O 92 (InGa2) 2.65 5.05 5.33 4.97 5.55 0.13", "In 1 (5 O) 2.69 -259 -236 -235 -250 0.54", "O 167 (InGaZn) 2.76 5.31 5.67 5.28 5.85 0.39", "Ga 52 (4 O) 2.81 -20.4 18.8 19.0 19.4 0.77", "O 96 (In3) 2.82 6.25 6.26 5.76 6.53 0.16", "O 155 (Ga2Zn) 2.83 5.78 5.05 4.88 5.19 0.31", "O 144 (Ga2Zn) 2.91 3.95 3.86 3.64 3.98 0.90", "O 84 (Ga3) 2.99 5.91 5.62 5.34 5.79 0.36", "Ga 57 (4 O) 3.04 22.8 -23.1 -23.1 -24.0 0.98", "O 124 (Ga4) 3.11 -2.89 -2.37 -2.31 -2.40 0.57", "In 4 (5 O) 3.11 -300 379 375 397 0.56", "O 88 (InGa2) 3.13 5.50 5.17 4.86 5.34 0.78", "O 103 (Ga2Zn) 3.15 4.93 4.97 4.77 5.05 0.95", "O 83 (In2Ga2, was In2Ga) 3.16 -4.19 4.29 4.05 4.48 0.17", "Ga 34 (5 O) 3.18 8.1 -6.1 -6.0 -6.3 0.93", "O 80 (Ga2Zn) 3.20 4.81 4.93 4.61 5.12 0.62", "O 106 (Ga2Zn) 3.31 5.07 4.65 4.37 4.78 0.81", "O 109 (InGa2) 3.43 -4.52 4.42 4.13 4.60 0.98", "O 105 (Ga4) 3.47 3.14 3.20 3.06 3.30 0.70", "O 147 (In2Ga2) 3.55 2.04 -2.08 -1.91 -2.21 0.95", "O 143 (InGa2) 3.56 3.47 3.58 3.31 3.75 0.46", "O 86 (InGa2) 3.61 3.48 4.12 3.93 4.25 0.45", "O 141 (InGaZn2) 3.78 -3.05 -2.97 -2.84 -3.12 0.55", "Ga 56 (4 O) 3.81 25.6 23.1 23.0 23.6 0.69", "Zn 60 (5 O) 3.82 -8.0 -5.8 -5.9 -6.0 0.24", "In 10 (5 O) 3.87 -297 -290 -287 -306 0.56", "In 5 (6 O) 3.97 190 181 178 190 0.50"]}, "run_times": ["r²SCAN ground state, with core levels and field gradients, in VASP, 2 runs (174 to 175 atoms): 605 to 726 s each on 16 vCPUs (AMD EPYC, Intel Xeon).", "LAK ground state, with core levels and field gradients, in VASP (175 atoms): 809 s on 16 vCPUs (Intel Xeon).", "HSE06 ground state, with core levels and field gradients, in VASP (175 atoms): 3,897 s on 16 vCPUs (AMD EPYC)."]}